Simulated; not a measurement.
{"title": "F₂ breaking its F–F bond, on bare MgO(100)", "sort": "an etchant's dissociation", "process": "chemical etching, by neutral molecules or atoms in a vacuum, with no ions, light or solvent", "equation": "the surface + F₂(g) → F (on 1 Mg and 1 O) + F (on 1 Mg)", "notation": "A star marks an atom that is bound to the rest of the solid, a dot a dangling bond, and (g) one molecule or atom in the gas.", "surface": "bare MgO(100).", "molecules": ["F₂, fluorine"], "series": [{"series": "A molecule breaks one of its bonds on a bare surface (the surface: bare MgO(100))", "what_changes": "the etchant", "here": "F₂"}, {"series": "A molecule breaks one of its bonds on a bare surface (the etchant: F₂)", "what_changes": "the surface and its site", "here": "bare MgO(100)"}], "method": {"slab": "The slab was cut from the bulk crystal, with 3 planes, of which the lowest is held. Its back is bare and relaxed. For this record DFT relaxed all but the 32 held atoms of the slab's 96 (Mg₄₈O₄₈), in a periodic cell of 11.87 by 11.87 Å at 90° (1.41 nm²) that is 20 Å high. The cell's sides and the held atoms' places were set beforehand, with our DFT code, another plane-wave PAW code.", "dft": "Plane-wave PAW DFT in VASP 6.6.1, with a cutoff of 500 eV, the Γ point alone, Gaussian smearing of 0.01 eV and a dipole correction. Each gas is one molecule in a box, at the same cutoff. The PAW datasets are VASP's F_GW_new, Mg and O_GW_new, whose projectors are applied in real space on slabs. Structures were converged on r²SCAN+rVV10's own forces, to 0.03 eV/Å unless a doubt says otherwise, by our optimiser, in which a learned potential only chooses the next point. Each energy is then a single point from a fresh start, with its total moment held at a whole number. Where a closed shell on a slab had orbitals that polarise easily, or a narrow gap, a start with opposed moments was tried too, and a triplet if that won, if the gap was narrow or, in r²SCAN+rVV10, if one atom had filled and empty levels close together. A molecule with a small gap was tried at other total moments. Other methods began from r²SCAN+rVV10's moments, and on a slab kept an open shell's total. The lowest state is given, and that search can miss a lower one. The values in HSE06-D3(BJ), rev-vdW-DF2 and RPBE are such single points on r²SCAN+rVV10's structures, and not those methods' own minima or saddles. RPBE has no dispersion term, so can put a state that dispersion binds, as it does a large adsorbed molecule, far too high. Short launches in RPBE start each run, seed its spins, and print the charges of r²SCAN+rVV10's orbitals, which they then hold still. Their energies and forces, of which VASP can warn, aren't used. HSE06's exact exchange is on VASP's coarser grid (PRECFOCK = Fast), which by an estimate puts about 1% of such cases off by 0.02 to 0.05 eV, or over 10% of a small value.", "search": "Paths were searched with the potential PET-MAD (PET-MAD-S 1.6, learned from r²SCAN without spin), with D3(BJ) added. From 1 choice of reacting atoms it relaxed 80 poses with the bonds half made, tried to climb from 2 of them to saddles, and drove the bonds from 10 other starts, and found 10 paths, repeats included. One of the lowest paths was then tried in DFT. A lower path, or another reaction altogether, may exist. Any barrier between the gas and the path's start wasn't searched for in DFT. Beside those counts, a second search from 23 new starts, with another learned potential, offered DFT no further path. The lowest product was also sought by a second search, from new starts.", "zero_point_terms": "They are harmonic, from the vibrations of 12 atoms at and around the reacting bonds, with all the others held. DFT's are from central differences of 0.03 Å, which soften the turning of an X–H, so that a free H₂'s or HF's reads up to about 200i cm⁻¹. "}, "known_errors": ["This sort of step hasn't been checked against measurements. Where 17 saddles from the same search were set against experiments, mostly for small molecules on silicon and metals, r²SCAN+rVV10's energy from the gas was off by 0.38 eV on average (70% of their mean size), and too low in 16. These checks, and any counts of repeated searches, are from calculations in our DFT code, another code. The quickest 26 of 28 steps that were searched afresh in both codes had the same sort of outcome, though in one a search found only a part of the path. Their r²SCAN+rVV10 barriers and other energies differed by a mean 0.018 eV (under 2%), and by at most 0.05 eV but for two reaction energies (0.13 and 0.28 eV), whose searches probably found different products. The other 2 weren't compared.", "In a random 44 steps with a whole barrier, a harder search from another seed moved that by a mean 0.04 eV (3%), and lowered no highest saddle by over 0.05 eV, but in two it found only a barrier 0.3 or 0.5 eV (5 or 48%) higher. Of eight with a partial or stray path, it lowered one by 1.05 eV (75% of those barriers' mean). Of 11 with no barrier, it gave a saddle in one. ", "Energies are electronic ones, extrapolated to no smearing, with no zero-point, thermal or entropy terms and no spin–orbit coupling. They hold for this slab and coverage, and the slab's size wasn't varied for this case."], "reacting_bonds": {"mechanism_searched": "One F–F bond parts. The halves were drawn towards open atoms of the surface, but are free to end anywhere, or to part further.", "site_and_mechanism": "with F drawn to Mg and F to O", "bonds_to_break": ["F97–F98"], "pairs_that_the_search_drew_together": ["Mg65–F97", "O81–F98"]}, "outcome": "No barrier was found along this path. DFT followed it downhill to the reacted state. It starts 0.10 eV below the reactants apart, with the gas's nearest atom 3.4 Å from one of the surface's. The lowest product found is 2 F (each on 2 Mg), which leaves two unpaired electrons on the surface's anions.", "values": [{"quantity": "barrier from the path's start to its end", "definition": "No saddle was found, in r²SCAN+rVV10. The other methods didn't test that.", "eV": {"r²SCAN+rVV10": 0.0}}, {"quantity": "reaction energy", "definition": "The energy of the path's end less that of the reactants apart. It's negative where the step releases energy. The product is the minimum in which this path ends, and may not be the lowest.", "eV": {"r²SCAN+rVV10": -1.54, "HSE06-D3(BJ)": -1.14, "rev-vdW-DF2": -1.48, "RPBE": -1.12}, "agreement": "The slab's 3 methods with dispersion agree on the sign, and span 0.40 eV, or 26% of r²SCAN+rVV10's value. RPBE, without dispersion, has the same sign as r²SCAN+rVV10.", "zero_point_term_to_add_eV": {"r²SCAN+rVV10": 0.0}}, {"quantity": "reaction energy to the lowest product found", "definition": "The energy of the same bond's splitting, to the lowest product of a separate search over sites and conformers, which a learned potential proposed and DFT relaxed. No path to that product was calculated. This case's series take this value. Its route or site: with F drawn to Mg and F to O. In it Mg65 is bonded to O96, O93, O81, F97, O49 and O84; O81 is bonded to Mg33, Mg65, Mg69, Mg66 and Mg70; F97 is bonded to Mg65 and Mg69; F98 is bonded to Mg70 and Mg66.", "eV": {"r²SCAN+rVV10": -2.62, "HSE06-D3(BJ)": -2.02, "rev-vdW-DF2": -2.33, "RPBE": -1.9}, "agreement": "The slab's 3 methods with dispersion agree on the sign, and span 0.60 eV, or 23% of r²SCAN+rVV10's value. RPBE, without dispersion, has the same sign as r²SCAN+rVV10."}], "states": {"about": "All of these are r²SCAN+rVV10's, unless a key names another method. An atom's number is its place in the cell, and a bonded neighbour is any atom within about 1.3 times the sum of the covalent radii, which at a saddle can be a mere contact. Energies count from the surface before the step, with any arriving gas far away. A slab's gap and edges are those of the whole thin slab at its k-points, surface states and underside included, so they aren't the material's own. Where a molecule has no bound empty level, its LUMO is a state of its box. The dipole is the whole cell's, and is positive where its positive end is on top. Bader's charges are from VASP's smooth valence density, in basins that critic2 found, and in tests lay up to 0.23 e from those of our DFT code (about 6% of Si's, and 10% of H's). ", "in_order": [{"state": "the surface before the step", "is": "a minimum", "bonded_neighbours_Å": {"Mg65": "O49 2.07, O84 2.10, O93 2.10, O96 2.10, O81 2.10", "O81": "Mg69 2.10, Mg70 2.10, Mg66 2.10, Mg65 2.10, Mg33 2.12"}, "bader_charges_e": {"Mg65": 1.68, "O81": -1.67}, "gap_eV": {"r²SCAN+rVV10": 4.07, "HSE06-D3(BJ)": 4.86}, "band_edges_from_the_vacuum_eV": {"r²SCAN+rVV10": {"highest_filled": -5.47, "lowest_empty": -1.4}, "HSE06-D3(BJ)": {"highest_filled": -6.12, "lowest_empty": -1.26}}, "dipole_e_Å": -0.02}, {"state": "the arriving gas", "is": "a molecule of F₂", "lengths_Å": {"F97–F98": 1.4}, "bonded_neighbours_Å": {"F97": "F98 1.40", "F98": "F97 1.40"}, "bader_charges_e": {"F97": 0.0, "F98": 0.0}, "homo_lumo_gap_eV": {"r²SCAN+rVV10": 4.66, "HSE06-D3(BJ)": 7.13}}, {"state": "the path's start", "is": "no minimum, but the point from which DFT's free relaxation began, as the potential's search placed it", "energy_eV": -0.1, "lengths_Å": {"F97–F98": 1.41, "Mg65–F97": 4.31, "O81–F98": 3.43}}, {"state": "the path's end", "is": "a minimum", "energy_eV": -1.54, "lengths_Å": {"F97–F98": 2.32, "Mg65–F97": 1.85, "O81–F98": 2.92}, "bonded_neighbours_Å": {"Mg65": "F97 1.85, F98 2.06, O84 1.98, O81 2.17, O96 2.17", "O81": "Mg66 2.08, Mg33 2.08, Mg70 2.10, Mg69 2.14, Mg65 2.17", "F97": "Mg65 1.85", "F98": "O93 1.56, Mg65 2.06"}, "bader_charges_e": {"Mg65": 1.69, "O81": -1.66, "F97": -0.79, "F98": -0.31, "sum over the atoms from the gas": -1.1}, "gap_eV": {"r²SCAN+rVV10": 1.38, "HSE06-D3(BJ)": 2.67}, "dipole_e_Å": -0.72, "other_bonds_since_the_reactants": "Mg65–F98 and O93–F98 formed, and O49–Mg65 and Mg65–O93 parted"}]}, "structures": {"about": "Positions in Å of the reacting groups and the atoms that hold them, with the vacuum along +z. The minima and saddles are r²SCAN+rVV10's. The slab is periodic in its plane, so two bonded atoms may be printed a cell apart.", "the path's start": "Mg33 13.33 13.34 8.12; O49 11.85 11.86 8.12; Mg65 11.85 11.86 10.20; Mg66 11.85 14.83 10.19; Mg69 14.82 11.86 10.19; Mg70 14.81 14.83 10.19; O81 13.33 13.34 10.23; O84 13.33 10.38 10.23; O93 10.37 13.34 10.24; O96 10.36 10.38 10.23; F97 13.34 12.01 14.23; F98 12.35 12.63 13.44", "the path's end": "Mg33 13.30 13.30 8.15; O49 11.84 11.87 8.08; Mg65 12.05 11.65 10.77; Mg66 11.91 14.89 10.19; Mg69 14.83 11.85 10.20; Mg70 14.80 14.82 10.19; O81 13.31 13.34 10.24; O84 13.40 10.31 10.19; O93 10.17 13.52 10.21; O96 10.36 10.40 10.24; F97 12.18 11.52 12.61; F98 10.74 13.02 11.58"}, "run_times": ["search for the step's paths with the learned potential PET-MAD and D3(BJ) (98 atoms): 368 s on 16 vCPUs (AMD EPYC).", "starts for a second search with the learned potential PET-MAD and D3(BJ) (98 atoms): 204 s on 8 vCPUs (AMD EPYC).", "searches for saddles and their ends with a learned potential, and not DFT (98 atoms): 20 s on one shared H100.", "r²SCAN+rVV10 relaxation in VASP, with the learned potential PET-MAD choosing the steps (96 atoms): 263 s on 16 vCPUs (Intel Xeon).", "r²SCAN+rVV10 single point in VASP, after a rough start in RPBE, 11 runs (96 to 98 atoms): 225 to 3,000 s each on 32 vCPUs (AMD EPYC, Intel Xeon).", "r²SCAN+rVV10 relaxation of a molecule in VASP, with the learned potential PET-MAD choosing the steps (2 atoms): 123 s on 8 vCPUs (AMD EPYC).", "r²SCAN+rVV10 single point of a molecule in VASP, after a rough start in RPBE (2 atoms): 95 s on 8 vCPUs (AMD EPYC).", "r²SCAN+rVV10 search for saddles and their ends in VASP, with the learned potential PET-MAD choosing the steps (98 atoms): 3,875 s on 32 vCPUs (AMD EPYC).", "search for the lowest product with the learned potential PET-MAD and D3(BJ) (98 atoms): 266 s on 16 vCPUs (AMD EPYC).", "first guesses at the step's saddles with the learned potential PET-MAD and D3(BJ) (98 atoms): 118 s on 16 vCPUs (Intel Xeon).", "relaxations with a learned potential, and not DFT (98 atoms): 28 s on one shared H100.", "checks of the proposed structures with the learned potential PET-MAD and D3(BJ) (98 atoms): 22 s on 8 vCPUs (Intel Xeon).", "r²SCAN+rVV10 relaxation in VASP, with the learned potential PET-MAD choosing the steps, 8 runs (98 atoms): 714 to 1,446 s each on 32 vCPUs (AMD EPYC, Intel Xeon).", "rev-vdW-DF2 single point in VASP, after a rough start in RPBE, 3 runs (96 to 98 atoms): 202 to 474 s each on 16 vCPUs (AMD EPYC, Intel Xeon).", "RPBE single point in VASP, after a rough start in RPBE, 3 runs (96 to 98 atoms): 198 to 385 s each on 16 vCPUs (AMD EPYC, Intel Xeon).", "HSE06-D3(BJ) single point in VASP, after a rough start in RPBE, 3 runs (96 to 98 atoms): 163 to 1,253 s each on 32 vCPUs (AMD EPYC, Intel Xeon).", "rev-vdW-DF2 single point of a molecule in VASP, after a rough start in RPBE (2 atoms): 82 s on 8 vCPUs (AMD EPYC).", "RPBE single point of a molecule in VASP, after a rough start in RPBE (2 atoms): 48 s on 8 vCPUs (AMD EPYC).", "HSE06-D3(BJ) single point of a molecule in VASP, after a rough start in RPBE (2 atoms): 30 s on 8 vCPUs (AMD EPYC).", "r²SCAN+rVV10 force constants by finite differences in VASP, 2 runs (96 to 98 atoms): 2,661 to 3,700 s each on 32 vCPUs (AMD EPYC, Intel Xeon).", "r²SCAN+rVV10 force constants by finite differences in VASP (2 atoms): 323 s on 8 vCPUs (AMD EPYC)."]}